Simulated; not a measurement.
{"formula": "K3Cu3Th2S7", "space_group": "Cmcm", "property": "relaxed structure and ground state", "method": {"name": "r²SCAN+D4", "program": "dft", "in_general": "The crystal is relaxed with density functional theory in a plane-wave PAW code, using r²SCAN+D4, with spin. That is r²SCAN, a meta-GGA functional, with the D4 correction for dispersion forces. DFT starts from a learned potential's guess (PET-MAD or PET-OMat) where that lies near the starting structure, and from the starting structure too where the guess goes far. A few collinear magnetic orders are tried wherever a moment survives, and the relaxation keeps the starting symmetry unless such an order lowers it. All this is at 0 K, for perfectly ordered crystals, without zero-point energy, spin–orbit coupling or a Hubbard U. D4 adds an attraction between pairs of atoms, whose strength goes by their elements, their numbers of neighbours and their estimated charges, and a term for triples. For many elements the pairs' strength can change abruptly with the number of neighbours, which put steps of up to 40 meV per atom in the energies of their measured crystals as we scaled the cells. Such steps turned up with Be, Na, Mg, K, Ca, Cr, Mn, Fe, Co, Ni, Rb, Sr, Tc, Ru, Pd, In, Sn, Cs, Ba, Eu, Re, Os, Tl and Pb, though seldom with some of them. Smaller ones, of up to about 7 meV per atom, also turned up with some of the other elements, most often Mo and W.", "caveats": ["Its structure was published in Pbcn, which lies within 0.1 Å of Cmcm, the group used here."]}, "notes": ["Thorium has no stable isotope, so this crystal is radioactive.", "The dispersion term of r²SCAN+D4 can change abruptly with an atom's number of neighbours. As we scaled measured crystals' cells, this put steps of up to 12 meV per atom in the energies of some with K. We didn't check this crystal or its elements' references for such a step. One could make its cell and energy wrong."], "values": {"volume_Å3_per_atom": 23.24, "density_g_per_cm3": 4.75, "formation_energy_eV_per_atom": -1.526, "band_gap_eV": 1.6, "least_direct_gap_eV": 1.6, "magnetic_order": "none"}, "structure": {"cell": {"a": 4.041, "b": 14.015, "c": 24.624}, "sites": [["K", "4c", 0, 0.0696, 0.25], ["K", "8f", 0, 0.4546, 0.5614], ["Cu", "4c", 0, 0.3422, 0.25], ["Cu", "8f", 0, 0.2627, 0.0372], ["Th", "8f", 0, 0.19, 0.6418], ["S", "4c", 0, 0.7491, 0.25], ["S", "8f", 0, 0.1416, 0.5319], ["S", "8f", 0, 0.1807, 0.1197], ["S", "8f", 0, 0.4366, 0.1729]], "relaxed_in": "r²SCAN+D4", "starting_structure": "a calculated one from the Materials Project", "before_relaxation": {"space_group": "Cmcm", "cell": {"a": 4.068, "b": 14.262, "c": 24.76}, "sites": [["K", "4c", 0, 0.0692, 0.25], ["K", "8f", 0, 0.4539, 0.5622], ["Cu", "4c", 0, 0.3406, 0.25], ["Cu", "8f", 0, 0.2633, 0.0376], ["Th", "8f", 0, 0.1908, 0.6419], ["S", "4c", 0, 0.7488, 0.25], ["S", "8f", 0, 0.1426, 0.5326], ["S", "8f", 0, 0.1825, 0.12], ["S", "8f", 0, 0.4334, 0.1726]]}}, "measured": ["Measured at an unlisted temperature, in space group Pbcn: a = 4.051 Å, b = 14.023 Å and c = 24.633 Å (Selby et al., Inorganic Chemistry, 2005; COD 4309517). The relaxed volume is 0.3% smaller. The relaxed crystal is more symmetric than the measured one: its cell's shape differs by strains of up to 0.1%, and its atoms are displaced by up to 0.06 Å. The measured crystal has twice as many atoms in its primitive cell."], "notes_on_the_results": {"notes": ["Relaxed K₃Cu₃Th₂S₇: space group Cmcm, 30 atoms in the primitive cell, 23.24 Å³ per atom, 4.75 g/cm³", "Neighbours: K1 has 8 S (2 at 3.23, 4 at 3.34 and 2 at 3.57 Å). K2 has 7 S at 3.12 to 3.39 Å and 1 K at 3.28 Å. Cu1 has 4 S (2 at 2.31 and 2 at 2.41 Å) and 4 Th at 3.37 Å [CuS₄ tetrahedron, angles 108 to 114°]. Cu2 has 4 S (1 at 2.33, 1 at 2.40 and 2 at 2.43 Å), 2 Cu at 2.75 Å and 2 Th at 3.34 Å [CuS₄ tetrahedron, angles 106 to 113°]. Th has 6 S (2 at 2.77, 1 at 2.79 and 3 at 2.80 Å) and 4 Cu (2 at 3.34 and 2 at 3.37 Å) [ThS₆ octahedron, angles 86 to 96°]. S1 has 2 Cu at 2.41 Å (114° apart), 2 Th at 2.80 Å and 2 K at 3.23 Å. S2 has 3 Cu (1 at 2.40 and 2 at 2.43 Å), 1 Th at 2.79 Å and 4 K (2 at 3.34 and 2 at 3.39 Å). S3 has 1 Cu at 2.33 Å, 2 Th at 2.77 Å and 3 K (2 at 3.12 and 1 at 3.57 Å). S4 has 1 Cu at 2.31 Å, 2 Th at 2.80 Å and 3 K (1 at 3.14 and 2 at 3.34 Å). The shortest K–Cu distance is 3.62 Å.", "Formation energy: −1.526 eV per atom, from bcc K (space group Im-3m), fcc Cu (space group Fm-3m), fcc Th (space group Fm-3m) and orthorhombic S₈ (space group Fddd).", "Magnetism: no moments survive from a start with parallel spins.", "Band gap (r²SCAN+D4): 1.60 eV, direct, at the zone-boundary point k = (0, 1, 0). Here k is in the reciprocal axes of the conventional cell."]}, "run_times": {"this_calculation": ["The learned potential PET-MAD, first guess at the structure, which DFT may not use (30 atoms): 20 s on 4 vCPUs (AMD EPYC).", "r²SCAN+D4 single point, 2 runs (30 atoms): 14 s (54 k-points) and 16 s (20 k-points, spin-polarised) on 16 vCPUs (AMD EPYC).", "r²SCAN+D4 relaxation (30 atoms, 20 k-points, 6 steps): 60 s on 16 vCPUs (Intel Xeon).", "r²SCAN+D4 single point with band energies, 3 runs (30 atoms, 20 k-points): from 9 s (bands at 7 k-points) to 24 s (bands at 9 k-points) on 16 vCPUs (AMD EPYC), summing to 51 s.", "Together these used 39 vCPU-minutes."]}}